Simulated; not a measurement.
{"formula": "Fe4Co", "space_group": "I4/m", "property": "magnetic ground state among collinear orders", "method": {"name": "r²SCAN", "program": "dft", "known_error": "On metals of V to Ni other than oxides and halides in our tests, it told rightly whether a magnet has a net moment or is an antiferromagnet in 82 of 96, made strong magnets' net moments 14% too large on average, and gave moments to 13 of 22 that have no magnetic order. Its competing phases and elements may have used one too. Put on one zero, their energies agreed within 0.13 meV per atom in nine of ten, but about one magnetic run in fifty ended in another state."}, "notes": ["The moments are spins alone, and a site's is that within a sphere whose radius is about 0.4 of its atom's shortest bond.", "Moments that are too large can reverse the polarisation's sign, as they do in iron.", "In our tests r²SCAN made most magnetic metals' net moments too large, a few by over half. A weak moment can be several times too large, and even a large one may not be real."], "caution": "Some of these results are doubtful; see the notes after them.", "values": {"magnetic_order": "ferromagnetic", "kind_of_order_is_decided_in_this_method": true, "net_moment_μB_per_formula_unit": 12.44, "magnetisation_T": 2.51, "site_moments_μB": {"Fe": 2.82, "Co": 1.92}, "spin_polarisation_at_fermi_level_percent": -47, "list_of_orders": [{"order": "parallel spins", "energy_meV_per_magnetic_atom": 0}, {"order": "spins opposed in none of the Co–Fe pairs at 2.44 Å, half of the Fe–Fe pairs at 2.48 Å and none at 2.81 Å", "energy_meV_per_magnetic_atom": 238}, {"order": "spins opposed in half of the Co–Fe pairs at 2.44 Å, 1/3 of the Fe–Fe pairs at 2.48 Å and all at 2.81 Å (1.5 μB on Co)", "energy_meV_per_magnetic_atom": 332}]}, "structure": {"cell": {"a": 6.385, "c": 2.831}, "sites": [["Fe", "8h", 0.2039, 0.4029, 0], ["Co", "2a", 0, 0, 0]], "relaxed_in": "r²SCAN", "starting_structure": "a calculated one from the Alexandria database"}, "ground_state": {"method": "r²SCAN", "program": "dft", "energy_above_hull_meV_per_atom": 0}, "notes_on_the_results": {"notes": ["By their coarse meshes of k-points, the list's energies can be several meV off.", "The polarisation is averaged over about 0.1 eV, and is negative since it favours the minority spin.", "This is the lowest state found from 11 collinear starts. The list's distances and energies, per Fe or Co atom, are from rougher runs with fewer k-points, on the structure relaxed from parallel spins. With the two compared states relaxed and with the full k-points, the best other state lies 227 meV per Fe or Co atom higher. The list leaves out further states, from +353 up."]}}